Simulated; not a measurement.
{"formula": "CrB", "space_group": "Cmcm", "property": "magnetocrystalline anisotropy and orbital moments", "method": {"name": "r²SCAN with spin–orbit coupling, in the projected form, by second variation, summed by tetrahedra", "program": "dft", "known_error": "On 20 ferromagnetic metals in our tests, given their measured structures and orders, it had the measured easy direction for 16 and the anisotropy constant within a factor of two for 10, but another order can reverse its sign. r²SCAN has no unique form for spins that can tilt. On 60 random magnets with small cells, in the DFT code but with smearing, older PAW data and coarser k-meshes, the spin–orbit part in its multicollinear form, which we trust less, differed from the projected form's by a median of 21%, and had the other sign for 6. In the projected form, second variation came within 10% of self-consistent runs for 56 of the 58 of those that had both."}, "notes": ["In the calculated order, spins are opposed in half of the Cr–Cr pairs at 2.63 Å and in half at 2.70 Å. The real crystal's pattern can be another.", "The anisotropy is for 0 K, and includes the dipolar energy. We haven't tested the orbital moments against measurements.", "The remaining notes are on the crystal's structure and ground state.", "A real form can lie above another if it is made at high pressure or temperature. DFT can also misrank two forms, as r²SCAN puts rutile above anatase, and hcp Co above bcc.", "r²SCAN puts the magnetic metals Cr, Fe and Co too low in energy beside many of their compounds, so one that has been made can seem unstable, most of all where that element is among its competing phases."], "caution": "The crystal's structure or ground state is in some doubt; see the notes after the results.", "values": {"anisotropy_constant_MJ_per_m3": 0.046, "anisotropy_energy_meV_per_magnetic_atom": 0.0048, "easy_axis": "[0 0.40 1]", "hard_axis": "a", "direction_is_clear_of_the_k_point_error": true, "orbital_moments_μB": {"spins along [0 0.40 1]": {"Cr": -0.002}, "spins along [0 −0.34 1]": {"Cr": -0.002}}}, "structure": {"cell": {"a": 2.905, "b": 7.815, "c": 2.912}, "sites": [["Cr", "4c", 0, 0.1453, 0.25], ["B", "4c", 0, 0.4351, 0.25]], "relaxed_in": "r²SCAN", "starting_structure": "a measured one from the Crystallography Open Database"}, "ground_state": {"method": "r²SCAN", "program": "dft", "energy_above_hull_meV_per_atom": 7, "magnetic_order": "antiferromagnetic"}, "notes_on_the_results": {"notes": ["Spin–orbit coupling is added to the collinear state by second variation. In r²SCAN the spin moments within atomic spheres are Cr ±0.62 μB.", "The easiest direction is [0 0.40 1]. Spins along [0 −0.34 1] cost 0.0048 meV per magnetic atom more, and along a, the hardest, 0.0167. The barrier between the first two is K = 0.046 MJ/m³, to within about 0.008 from the k-points and how they are summed. The order has less symmetry than the crystal, and these directions are for one of its domains.", "In meV per magnetic atom, the energy along [0 −0.34 1] less that along [0 0.40 1] is made of +0.0032 from spin–orbit coupling in second variation with smearing, −0.0006 from removing the smearing and +0.0022 from the dipolar fields between the atoms (without a sample's shape). Half the change in each element's spin–orbit energy is Cr +0.0033, B +0.0000. That splits what two elements cause together equally between them, and would add up to the first part if second order were exact.", "Orbital moments are means over a site's atoms, projected on orthogonalised (Löwdin) atomic orbitals, in second variation, and positive where parallel to the atom's spin.", "The dipolar part is summed over the spin density of the run without spin–orbit coupling. It leaves out each atom's field on itself, taking an atom to be all the points that lie nearest to it. With touching spheres as the atoms, it would be +0.0021 meV per magnetic atom, in place of +0.0022.", "In its projected form, r²SCAN sees the spin density only along the direction that is being tested, so a tilt of the spins away from that direction has no exchange field.", "The finest k-mesh has 5,400 points. The directions' energies are summed on it by tetrahedra, which have no smearing but converge more slowly with the k-mesh. The density, the spin and orbital moments and the elements' shares have a Gaussian smearing of 0.1 eV. The PAW data and the cutoff, of 528 eV, are the defaults of the DFT code.", "The remaining notes are on the crystal's structure and ground state.", "The crystal lies 7 meV per atom above another structure of this formula, one from the Materials Project in space group I4_1/amd.", "DFT often gives a metal weak moments that the real one lacks, so this one's may not be real."]}, "run_times": {"this_property": ["r²SCAN single point (8 atoms, 675 k-points, spin-polarised): 37 s on 4 vCPUs (Intel Xeon).", "NumPy and SciPy, dipolar sum over the spin density: 4 s on 4 vCPUs (Intel Xeon).", "r²SCAN single point with force-theorem magnetic anisotropy, continued from the converged state (8 atoms, 675 k-points, 5,400-point k-mesh for the non-self-consistent bands, spin-polarised): 9.0 min on 4 vCPUs (Intel Xeon).", "Together these used 39 vCPU-minutes."]}}